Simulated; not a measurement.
{"formula": "AgPb2Br5", "space_group": "C2/c", "property": "Seebeck coefficient against doping and temperature", "of": {"carriers": "electrons"}, "method": {"name": "Boltzmann equation at a constant relaxation time, on HSE06's bands with spin–orbit coupling, as our own script fitted them to its levels and r²SCAN's", "program": "The DFT code and BoltzTraP2 26.3.1", "known_error": "In our only tests with gaps over 1 eV in r²SCAN, on three oxides and TiCoSb, whose gaps reach 2.2 eV, it fell short of all 14 measured coefficients, typically by a third. Our checks add no k-points between the lines that a note describes, so a value can occasionally be off by several times what they show, above all where many bands cross near an edge, as in a supercell."}, "notes": ["Each mass is that of one parabolic band with as many electrons and the same conductivity or Seebeck coefficient.", "The values without an axis are for grains of all orientations side by side. In so low a symmetry the axes are the conductivity's principal ones, which are found anew at each doping and temperature.", "While one sign of carrier conducts, the coefficient depends on how the relaxation time changes with energy, and not on its length. The second set of values has scattering in proportion to the density of states, which in doped crystals missed measurements by more, nearly always falling short, and sometimes had the wrong sign.", "The highest power factor is sought among the dopings of 10¹⁷ to 10²¹ per cm³ that give the coefficient the carriers' own sign, and leave the Fermi level within 0.5 eV of the gap.", "Doping only moves the Fermi level in the static crystal's bands, which is crude at 10²¹ per cm³. Phonon drag and polarons are left out, and whether the crystal can be so doped or so heated isn't calculated.", "The remaining notes are on the crystal's structure and ground state.", "r²SCAN+rVV10 puts Cu's and Ag's filled d levels too high, so such a compound's gap is typically 1 to 2 eV too narrow, and can close.", "With spin–orbit coupling a gap in r²SCAN+rVV10 is usually too narrow, so it needn't be nearer the real one than the gap without."], "values": {"net_doping_per_cm3": [1e+18, 1e+19, 1e+20, 1e+21], "seebeck_coefficient_microvolt_per_K": {"300 K": [-640, -442, -245, -68], "600 K": [-700, -502, -304, -109], "900 K": [-729, -531, -332, -132]}, "seebeck_coefficient_with_scattering_by_density_of_states_microvolt_per_K": {"300 K": [-617, -418, -221, -32], "600 K": [-670, -472, -274, -78], "900 K": [-704, -505, -307, -110]}, "seebeck_coefficient_by_axis_microvolt_per_K": {"best conducting": {"300 K": [-634, -435, -237, -57], "600 K": [-691, -492, -294, -100], "900 K": [-721, -523, -324, -125]}, "second": {"300 K": [-667, -469, -271, -90], "600 K": [-726, -527, -328, -128], "900 K": [-748, -549, -350, -147]}, "third": {"300 K": [-628, -430, -233, -56], "600 K": [-687, -489, -291, -95], "900 K": [-718, -519, -321, -121]}}, "conductivity_over_relaxation_time_1e18_per_ohm_m_s": {"300 K": [0.017, 0.17, 1.7, 14], "600 K": [0.014, 0.14, 1.4, 12], "900 K": [0.011, 0.11, 1.1, 9.4]}, "conductivity_over_relaxation_time_by_axis_1e18_per_ohm_m_s": {"best conducting": {"300 K": [0.027, 0.27, 2.7, 21], "600 K": [0.021, 0.21, 2.1, 16], "900 K": [0.016, 0.16, 1.6, 13]}, "second": {"300 K": [0.012, 0.12, 1.3, 14], "600 K": [0.013, 0.13, 1.3, 12], "900 K": [0.011, 0.11, 1.1, 10]}, "third": {"300 K": [0.011, 0.11, 1.1, 8.2], "600 K": [0.0084, 0.084, 0.82, 6.3], "900 K": [0.0063, 0.063, 0.62, 4.9]}}, "fermi_level_above_the_conduction_band_bottom_eV": {"300 K": [-0.14, -0.08, -0.01, 0.1], "600 K": [-0.32, -0.2, -0.08, 0.08], "900 K": [-0.52, -0.34, -0.16, 0.05]}, "conductivity_mass_in_electron_masses": {"300 K": [1.7, 1.7, 1.7, 2.0], "600 K": [2.0, 2.0, 2.0, 2.4], "900 K": [2.5, 2.5, 2.5, 3.0]}, "seebeck_mass_in_electron_masses": {"300 K": [3.1, 3.1, 3.0, 2.3], "600 K": [2.5, 2.5, 2.4, 2.0], "900 K": [2.1, 2.1, 2.0, 1.7]}, "highest_power_factor_over_relaxation_time_1e10_W_per_m_K2_s": {"300 K": 12, "600 K": 18, "900 K": 19}, "doping_at_that_power_factor_per_cm3": {"300 K": 3e+20, "600 K": 4e+20, "900 K": 5e+20}, "seebeck_coefficient_at_that_power_factor_microvolt_per_K": {"300 K": -168, "600 K": -183, "900 K": -193}, "gap_of_these_bands_eV": 2.41}, "structure": {"cell": {"a": 16.569, "b": 7.035, "c": 7.978, "beta": 96.23}, "sites": [["Ag", "4c", 0.25, 0.25, 0], ["Pb", "8f", 0.1041, 0.231, 0.566], ["Br", "4e", 0, 0.0761, 0.25], ["Br", "8f", 0.0873, 0.3811, 0.9235], ["Br", "8f", 0.2212, 0.0876, 0.3176]], "relaxed_in": "r²SCAN+rVV10", "starting_structure": "a measured one from the Crystallography Open Database"}, "ground_state": {"method": "r²SCAN+rVV10", "program": "dft", "energy_above_hull_meV_per_atom": 0, "magnetic_order": "none"}, "notes_on_the_results": {"notes": ["The bands are r²SCAN's, corrected by a fit to HSE06's own levels at 34 k-points. Near the edges the fit misses a point that is left out of it by about 2 meV, on average.", "The bands have a gap of 2.41 eV, against a gap of 1.73 eV in r²SCAN with spin–orbit coupling.", "Within 0.3 eV of their bottom, the conduction bands have minima at a point near k = (0.97, 0.27, 0.1) (2 valleys) and at the zone-boundary point k = (1, 0, 0) (one valley, 0.10 eV higher). Here k is in the reciprocal axes of the conventional cell. Valleys with a barrier of under 15 meV between them count as one. Where two bands cross, the interpolation can make the crossing look like a valley.", "The sums count the calculated bands' states within 1.2 eV of the band edges, with BoltzTraP2's limit on the Fermi function's argument (fd._FD_XMAX) set to 60. For the second set, our script finds the mean squared velocity at each energy in bins of 0.005 meV, on up to eight randomly shifted k-meshes.", "BoltzTraP2 interpolated the bands from 687 k-points that symmetry leaves distinct, and misses further points near the edges by about 1 meV. The crystal's lattice planes lie up to 8.2 Å apart, so each k-point near a band edge was put on a line of 16 across the zone, at right angles to those planes. As a check, the sums were repeated with lines of half as many, and with a Fourier series that is smoother from one line to the next, each time with other random shifts. That changes the given tables of Seebeck coefficients and conductivities by 1% or less, with a coefficient's size taken as at least 86 μV/K and at most 500."]}, "run_times": {"this_property": ["r²SCAN single point (16 atoms, 30 k-points): 13 s on 4 vCPUs (AMD EPYC).", "r²SCAN single point (16 atoms, 100 k-points): 11 s on 16 vCPUs (AMD EPYC).", "r²SCAN single point with band energies, 2 runs (16 atoms, 30 k-points): 6 s (bands at 29 k-points) and 12 s (bands at 64 k-points) on 16 vCPUs (AMD EPYC).", "r²SCAN single point with band energies (16 atoms, 30 k-points, bands at 15 k-points): 24 s on 4 vCPUs (AMD EPYC).", "r²SCAN+SOC single point with band energies, 5 runs (16 atoms, 30 k-points): from 12 s (bands at 4 k-points) to 71 s (bands at 67 k-points) on 16 vCPUs, summing to 3.2 min.", "Gaussian-process model of a hybrid's correction to the bands, 3 runs: 1 s each on 4 vCPUs (AMD EPYC), summing to 3 s.", "HSE06+SOC single point with band energies, 3 runs (16 atoms, 9 k-points, light settings): from 2.4 min (bands at 9 k-points) to 2.5 min (bands at 12 k-points) on 32 vCPUs (Intel Xeon), summing to 7.2 min.", "r²SCAN+SOC single point with band energies, 7 runs (16 atoms, 30 k-points): from 55 s to 9.4 min (both of those: bands at 79 k-points) on 16 vCPUs (Intel Xeon), summing to 25 min.", "BoltzTraP2, band interpolation and Boltzmann transport, 3 runs (16 atoms, 10 bands): from 9 s to 14 s (both of those: 687 irreducible k-points) on 4 vCPUs (AMD EPYC), summing to 35 s.", "BoltzTraP2, band interpolation and search for valleys (16 atoms, 10 bands, 139 irreducible k-points): 2 s on 4 vCPUs (AMD EPYC).", "Together these used 12 vCPU-hours."]}}